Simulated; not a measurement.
{"formula": "BiAsO4", "space_group": "I4_1/a", "property": "band gap under pressure", "method": {"name": "r²SCAN, from cells of slightly less and more volume with the shape and atoms relaxed, at 0 K", "program": "dft", "known_error": "In our tests of r²SCAN on nine mostly stiff crystals without moments, the gap's dE/d ln V was on average 1.0 eV from the measured one and its dE/dP 7 meV per GPa, though a soft crystal's error per GPa can be many times that."}, "notes": ["The slopes leave out spin–orbit coupling, which can change them.", "The remaining notes are on the crystal's structure and ground state.", "With spin–orbit coupling a gap in r²SCAN is usually too narrow, so it needn't be nearer the real one than the gap without."], "structure": {"origin_choice": 2, "cell": {"a": 5.096, "c": 11.702}, "sites": [["Bi", "4a", 0, 0.25, 0.125], ["As", "4b", 0, 0.25, 0.625], ["O", "16f", 0.14, 0.0044, 0.7023]], "relaxed_in": "r²SCAN", "starting_structure": "a calculated one from the Materials Project"}, "values": {"gap_slope_with_pressure_meV_per_GPa": 21.2, "gap_slope_with_log_volume_eV": -3.01, "least_direct_gap_slope_with_log_volume_eV": -3.31, "hydrostatic_bulk_modulus_GPa": 142}, "ground_state": {"method": "r²SCAN", "program": "dft", "energy_above_hull_meV_per_atom": 0, "band_gap_eV": 3.55, "band_gap_with_spin_orbit_eV": 3.05, "magnetic_order": "none"}, "notes_on_the_results": {"notes": ["With 2% less and more volume (steps of 0.02 in ln V), and the shape and atoms relaxed, the pressure changes by +2.99 and −2.68 GPa, which is a bulk modulus of 142 GPa. Each 1% of volume changes a by 0.26% and c by 0.48%.", "The r²SCAN gap changes by +58 meV when squeezed and by −62 meV when stretched, so dE/d ln V is −3.01 eV and dE/dP is 21.2 meV per GPa.", "The least direct gap changes by +64 meV when squeezed and by −68 meV when stretched, so its dE/d ln V is −3.31 eV and its dE/dP is 23.3 meV per GPa.", "The remaining notes are on the crystal's structure and ground state.", "Without spin–orbit coupling, a wide gap in r²SCAN of an oxide of Bi is typically within about 10% of the measured edge of absorption."]}, "run_times": {"this_property": ["r²SCAN relaxation in a fixed cell, 5 runs (12 atoms, 256 k-points): from 6 s (1 step) to 12 s (2 steps) on 16 vCPUs (AMD EPYC), summing to 46 s.", "r²SCAN single point with band energies, 3 runs (12 atoms, 75 k-points, bands at 29 k-points): 7 s each on 4 vCPUs (AMD EPYC), summing to 21 s.", "Together these used 14 vCPU-minutes."]}}